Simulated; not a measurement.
{"material": "amorphous Ta₀.₆Si₀.₄O₂.₃ on Si₃Ge", "family": "amorphous insulators on silicon, germanium and other cubic channels", "design": {"channel": "Si3Ge", "host": "Ta", "guest": "Si", "share": 0.4, "nitrogen": 0}, "what": "one periodic stack of amorphous Ta₀.₆Si₀.₄O₂.₃ and Si₃Ge(001), with two interfaces", "formula": "Ta22Ge24O101Si79", "method": "A stack is periodic, with two abrupt interfaces on Si₃Ge(001), and has no native oxide, interlayer, hydrogen or fixed charge. The insulator has just enough extra anions to take the electrons of the faces' cut bonds. The channel is an unstrained, ordered cell of eight atoms, and not a random alloy. The insulator was melted and quenched between the faces by the learned potential PET-MAD, with every mass set to 25 u, under restraints that keep the channel whole, its back bonds free of anions, the anions apart and the film unpolarised. Then r²SCAN relaxed it for up to about eight steps at one k-point, with the channel's inner planes held, and lined up the two sides by the potentials at their atoms. The insulator's edges are medians over 6 cells of the glass alone, which PET-MAD quenched and r²SCAN relaxed. They are from PBE0 with 1/ε∞ of exact exchange, in one snapshot of PET-MAD's zero-point and 300 K vibrations. The channel's edges are HSE06's at r²SCAN's lattice, with the valence edge raised as spin–orbit coupling raises r²SCAN's. The code is our DFT code, but for the channel's lattice and spin–orbit shift and the glass's ε∞, which are VASP's.", "check_against_measurements": {"summary": "This method failed its check, against internal photoemission from one group on 12 channels and photoemission from seven groups on silicon. Between channels, a change in the insulator's conduction edge over the channel's valence edge was 0.68 eV off (root mean square), where 0.5 was allowed and predicting no change gives 0.70. A change of insulator was 0.69 eV off for electrons, against 0.64, and 0.87 for holes, against 0.92. Without silica, both were about twice as far off as predicting no change. Against internal photoemission, the conduction edges of insulators other than silica lay 0.5 eV too low on silicon, on average, and 0.5 eV too high on germanium. Barriers for holes were 0.7 eV too high on average, and Al₂O₃'s and HfO₂'s on silicon 0.9 to 2.3 eV too high. Nine of the alloy channels weren't compared, SiGe among them. The channel's gap, which the barrier for electrons subtracts, is unchecked, as are the density, the permittivity and the bonds.", "properties": {}}, "caveats": ["The potential feels no long-range field, and it sets where the ions near the interface end up, and so the interface's dipole. Melting eight pairs again in r²SCAN moved their mean barriers by up to 0.7 eV, and the standard errors leave that out.", "A stack has a gap if r²SCAN gives it over 0.3 eV at its one k-point. The others are averaged in, and the mean is unsound if they are the majority.", "By our own rule, a cell is partly crystallised if its cations' strongest Bragg peak is over half a perfect crystal's. Glassy ones have 0.15 to 0.4 of it, and some lie between.", "The hybrid's gaps of these glasses can miss those of real films by about 2 eV either way. Silica's is 9.9 eV against a measured 8.9 (Afanas'ev and Stesmans, 2000)."], "against_photoemission": "This very pair wasn't compared. In the check's Ta₂O₅ on Si, the barrier for holes is 0.53 eV above one group's measured value. This design may miss by another amount.", "this_stack": {"electron_barrier_ev": 0.702, "hole_barrier_ev": 4.763, "r2scan_gap_at_one_k_point_ev": 0.394}, "mean_of_all_stacks": {"electron_barrier_ev": 1.189, "hole_barrier_ev": 4.275, "percent_with_a_gap": 100.0}, "partly_crystallised": false, "strongest_bragg_peak_of_the_cations": 0.248, "mean_atom_of_the_channel_faces": {"bonds_to_insulator_anions": 2.125, "bonds_to_insulator_cations": 0.0, "bonds_along_the_face": 0.0, "share_with_under_four_bonds": 0.0}, "largest_force_left_ev_angstrom": 0.128, "quench_ps": 13.8, "structure_from_learned_potential": {"lattice_angstrom": [[10.99, 0.0, 0.0], [0.0, 10.99, 0.0], [0.0, 0.0, 33.894]], "sites_fractional": [["Si", 0.9786, 0.9726, 0.4125], ["Si", 0.2685, 0.2728, 0.3989], ["Si", 0.9773, 0.4991, 0.4015], ["Si", 0.2773, 0.7298, 0.4109], ["Si", 0.4945, 0.0378, 0.4092], ["Si", 0.8036, 0.2674, 0.4021], ["Si", 0.5007, 0.4353, 0.423], ["Si", 0.7631, 0.7796, 0.4034], ["Ge", 0.1252, 0.3882, 0.3635], ["Si", 0.3737, 0.1317, 0.3613], ["Ge", 0.1339, 0.8648, 0.3739], ["Si", 0.3901, 0.6077, 0.366], ["Ge", 0.6328, 0.3694, 0.3692], ["Si", 0.8954, 0.1172, 0.3649], ["Ge", 0.6108, 0.8868, 0.3681], ["Si", 0.8702, 0.6382, 0.3633], ["Si", 0.0059, 0.2517, 0.324], ["Ge", 0.2465, 0.9953, 0.326], ["Si", 0.0061, 0.7544, 0.3256], ["Ge", 0.2561, 0.5073, 0.3228], ["Si", 0.5047, 0.2534, 0.3243], ["Ge", 0.7501, 0.0031, 0.3255], ["Si", 0.4963, 0.7495, 0.3261], ["Ge", 0.7478, 0.5028, 0.3249], ["Si", 0.1236, 0.1264, 0.2837], ["Si", 0.3764, 0.3736, 0.2837], ["Si", 0.1236, 0.6264, 0.2837], ["Si", 0.3764, 0.8736, 0.2837], ["Si", 0.6236, 0.1264, 0.2837], ["Si", 0.8764, 0.3736, 0.2837], ["Si", 0.6236, 0.6264, 0.2837], ["Si", 0.8764, 0.8736, 0.2837], ["Si", 0.9986, 0.0014, 0.2441], ["Si", 0.2514, 0.2486, 0.2441], ["Si", 0.9986, 0.5014, 0.2441], ["Si", 0.2514, 0.7486, 0.2441], ["Si", 0.4986, 0.0014, 0.2441], ["Si", 0.7514, 0.2486, 0.2441], ["Si", 0.4986, 0.5014, 0.2441], ["Si", 0.7514, 0.7486, 0.2441], ["Ge", 0.1236, 0.3736, 0.2036], ["Si", 0.3764, 0.1264, 0.2036], ["Ge", 0.1236, 0.8736, 0.2036], ["Si", 0.3764, 0.6264, 0.2036], ["Ge", 0.6236, 0.3736, 0.2036], ["Si", 0.8764, 0.1264, 0.2036], ["Ge", 0.6236, 0.8736, 0.2036], ["Si", 0.8764, 0.6264, 0.2036], ["Si", 0.9986, 0.2486, 0.1621], ["Ge", 0.2514, 0.0014, 0.1621], ["Si", 0.9986, 0.7486, 0.1621], ["Ge", 0.2514, 0.5014, 0.1621], ["Si", 0.4986, 0.2486, 0.1621], ["Ge", 0.7514, 0.0014, 0.1621], ["Si", 0.4986, 0.7486, 0.1621], ["Ge", 0.7514, 0.5014, 0.1621], ["Si", 0.1236, 0.1264, 0.1216], ["Si", 0.3764, 0.3736, 0.1216], ["Si", 0.1236, 0.6264, 0.1216], ["Si", 0.3764, 0.8736, 0.1216], ["Si", 0.6236, 0.1264, 0.1216], ["Si", 0.8764, 0.3736, 0.1216], ["Si", 0.6236, 0.6264, 0.1216], ["Si", 0.8764, 0.8736, 0.1216], ["Si", 0.9955, 0.0016, 0.0811], ["Si", 0.2491, 0.2518, 0.0821], ["Si", 0.0014, 0.4977, 0.0824], ["Si", 0.2506, 0.7523, 0.0813], ["Si", 0.5018, 0.9936, 0.0824], ["Si", 0.7548, 0.2485, 0.081], ["Si", 0.4952, 0.5025, 0.0818], ["Si", 0.7536, 0.7455, 0.0809], ["Ge", 0.1021, 0.353, 0.0409], ["Si", 0.3739, 0.1184, 0.0452], ["Ge", 0.1116, 0.8662, 0.0406], ["Si", 0.3764, 0.6316, 0.0403], ["Ge", 0.6127, 0.3638, 0.0432], ["Si", 0.8854, 0.1335, 0.0382], ["Ge", 0.6191, 0.8612, 0.0401], ["Si", 0.8757, 0.6153, 0.041], ["Si", 0.0126, 0.1771, 0.9809], ["Ge", 0.2294, 0.0158, 0.0042], ["Si", 0.0128, 0.7164, 0.9995], ["Ge", 0.2223, 0.5116, 0.0076], ["Si", 0.5084, 0.2171, 0.0036], ["Ge", 0.7271, 0.0184, 0.0052], ["Si", 0.5272, 0.7147, 0.996], ["Ge", 0.7311, 0.4944, 0.0017], ["O", 0.3086, 0.8195, 0.8277], ["O", 0.1876, 0.9593, 0.8808], ["O", 0.884, 0.5308, 0.6514], ["O", 0.6383, 0.8635, 0.8945], ["O", 0.3466, 0.1923, 0.5029], ["O", 0.0545, 0.2162, 0.4965], ["O", 0.7136, 0.8946, 0.7472], ["Si", 0.1284, 0.5709, 0.4714], ["O", 0.6192, 0.0039, 0.8077], ["O", 0.9454, 0.5204, 0.9231], ["O", 0.0068, 0.555, 0.4452], ["Ta", 0.6394, 0.1671, 0.7968], ["Si", 0.4223, 0.0645, 0.4949], ["O", 0.0039, 0.1964, 0.7964], ["O", 0.3669, 0.9662, 0.525], ["O", 0.8026, 0.2141, 0.4483], ["Si", 0.0433, 0.0624, 0.7793], ["O", 0.1594, 0.7392, 0.7034], ["O", 0.6223, 0.6068, 0.9875], ["Ta", 0.2734, 0.0348, 0.715], ["O", 0.5651, 0.5562, 0.8204], ["Ta", 0.3043, 0.5069, 0.6442], ["Ta", 0.0686, 0.4756, 0.563], ["O", 0.2983, 0.6982, 0.6457], ["O", 0.144, 0.5407, 0.8837], ["O", 0.4949, 0.685, 0.6961], ["Ta", 0.9017, 0.6786, 0.6846], ["O", 0.4829, 0.5529, 0.4524], ["Si", 0.7634, 0.1968, 0.7057], ["O", 0.917, 0.8342, 0.7117], ["O", 0.1253, 0.0114, 0.5284], ["O", 0.7358, 0.2825, 0.5215], ["O", 0.6811, 0.5758, 0.6186], ["O", 0.203, 0.2146, 0.4374], ["O", 0.5272, 0.2443, 0.6102], ["O", 0.6834, 0.4835, 0.7109], ["Ta", 0.6353, 0.5306, 0.8687], ["O", 0.1153, 0.6152, 0.9837], ["Si", 0.6707, 0.2441, 0.6208], ["Ta", 0.8444, 0.2184, 0.5569], ["Si", 0.8153, 0.4451, 0.7334], ["O", 0.2064, 0.4456, 0.4677], ["O", 0.9019, 0.5329, 0.5755], ["O", 0.4952, 0.7634, 0.9523], ["O", 0.2796, 0.3348, 0.8887], ["Si", 0.0222, 0.0719, 0.5013], ["O", 0.1871, 0.3697, 0.5405], ["Ta", 0.2001, 0.4314, 0.8443], ["Ta", 0.1609, 0.8072, 0.648], ["O", 0.7714, 0.2132, 0.8245], ["Si", 0.242, 0.9525, 0.8365], ["O", 0.7502, 0.4189, 0.9557], ["O", 0.154, 0.1565, 0.9919], ["O", 0.487, 0.6874, 0.8756], ["O", 0.3761, 0.3598, 0.4171], ["O", 0.681, 0.2216, 0.6673], ["Ta", 0.3687, 0.1781, 0.6231], ["O", 0.7669, 0.9742, 0.9568], ["Si", 0.8498, 0.0561, 0.9273], ["O", 0.3563, 0.1311, 0.676], ["O", 0.5434, 0.7843, 0.7943], ["O", 0.0074, 0.0127, 0.4582], ["O", 0.2818, 0.5257, 0.6976], ["O", 0.5213, 0.4526, 0.9041], ["O", 0.2059, 0.6793, 0.4511], ["Ta", 0.6506, 0.2163, 0.4737], ["O", 0.004, 0.7441, 0.6423], ["Ta", 0.0501, 0.657, 0.9146], ["O", 0.9771, 0.3153, 0.5689], ["O", 0.3193, 0.5405, 0.83], ["O", 0.8041, 0.1932, 0.9184], ["Ta", 0.7968, 0.8167, 0.8739], ["O", 0.2969, 0.339, 0.6343], ["Si", 0.8082, 0.5041, 0.6112], ["O", 0.1196, 0.0744, 0.7382], ["O", 0.7475, 0.141, 0.5962], ["Ta", 0.5272, 0.7163, 0.4593], ["Ta", 0.208, 0.2877, 0.4902], ["Si", 0.3508, 0.1823, 0.8024], ["O", 0.4129, 0.0184, 0.4498], ["O", 0.9058, 0.5616, 0.7267], ["O", 0.6685, 0.1912, 0.7433], ["O", 0.258, 0.2897, 0.8129], ["O", 0.8509, 0.3136, 0.7126], ["O", 0.8606, 0.9712, 0.8879], ["Ta", 0.386, 0.3817, 0.9276], ["Ta", 0.612, 0.5866, 0.6717], ["O", 0.3032, 0.4817, 0.9607], ["O", 0.8975, 0.0815, 0.5282], ["O", 0.8275, 0.0646, 0.7037], ["O", 0.5176, 0.7523, 0.5087], ["O", 0.4419, 0.2622, 0.9621], ["O", 0.986, 0.3049, 0.9586], ["Si", 0.259, 0.8903, 0.9165], ["O", 0.5675, 0.3536, 0.4602], ["O", 0.5986, 0.1304, 0.4261], ["O", 0.7378, 0.7108, 0.6791], ["O", 0.5635, 0.0995, 0.5047], ["O", 0.8668, 0.8762, 0.4181], ["O", 0.9722, 0.3146, 0.8722], ["O", 0.4746, 0.5073, 0.6447], ["O", 0.9635, 0.7561, 0.9565], ["O", 0.3974, 0.795, 0.4313], ["O", 0.8172, 0.4153, 0.7804], ["Ta", 0.2571, 0.9958, 0.5671], ["O", 0.0895, 0.5819, 0.5182], ["O", 0.8856, 0.3872, 0.4099], ["O", 0.6112, 0.1232, 0.9899], ["O", 0.1972, 0.7574, 0.9202], ["O", 0.3984, 0.8938, 0.8995], ["O", 0.2279, 0.1548, 0.5885], ["O", 0.3488, 0.1311, 0.7571], ["O", 0.3502, 0.6604, 0.766], ["Si", 0.5093, 0.802, 0.9062], ["O", 0.1258, 0.9793, 0.808], ["Ta", 0.8715, 0.3614, 0.9196], ["Ta", 0.3248, 0.7009, 0.7141], ["Si", 0.659, 0.8701, 0.7906], ["O", 0.7625, 0.417, 0.8669], ["O", 0.0555, 0.4384, 0.8127], ["O", 0.3439, 0.8836, 0.7237], ["Si", 0.8459, 0.9447, 0.732], ["O", 0.7672, 0.8219, 0.82], ["O", 0.3383, 0.0627, 0.83], ["O", 0.1626, 0.5279, 0.6052], ["O", 0.4907, 0.2359, 0.8114], ["O", 0.9156, 0.9931, 0.7711], ["O", 0.3974, 0.0181, 0.603], ["O", 0.7334, 0.6554, 0.8872], ["O", 0.1901, 0.8641, 0.5941], ["O", 0.6945, 0.7274, 0.4429], ["O", 0.1815, 0.9621, 0.67], ["Ta", 0.4184, 0.6849, 0.8184], ["O", 0.981, 0.0681, 0.9497], ["Ta", 0.9201, 0.3281, 0.8198], ["O", 0.9567, 0.7403, 0.8772], ["O", 0.7567, 0.3596, 0.6053], ["O", 0.269, 0.9609, 0.9576]]}, "structure_after_r2scan": {"lattice_angstrom": [[10.99, 0.0, 0.0], [0.0, 10.99, 0.0], [0.0, 0.0, 33.894]], "sites_fractional": [["Si", 0.9836, 0.9661, 0.4095], ["Si", 0.27, 0.271, 0.3981], ["Si", 0.9775, 0.4992, 0.4003], ["Si", 0.2842, 0.7258, 0.4102], ["Si", 0.4973, 0.0345, 0.4068], ["Si", 0.8115, 0.264, 0.3997], ["Si", 0.5, 0.4369, 0.4188], ["Si", 0.7643, 0.778, 0.4033], ["Ge", 0.1274, 0.3887, 0.3636], ["Si", 0.3738, 0.1297, 0.3606], ["Ge", 0.1393, 0.8589, 0.3734], ["Si", 0.3939, 0.5981, 0.3669], ["Ge", 0.6374, 0.3626, 0.3687], ["Si", 0.9007, 0.113, 0.3634], ["Ge", 0.6122, 0.8828, 0.3676], ["Si", 0.8699, 0.6375, 0.3628], ["Si", 0.0075, 0.2522, 0.3234], ["Ge", 0.246, 0.9942, 0.3252], ["Si", 0.0062, 0.7534, 0.3251], ["Ge", 0.2571, 0.5071, 0.3221], ["Si", 0.5049, 0.2526, 0.3237], ["Ge", 0.7504, 0.0026, 0.3249], ["Si", 0.4946, 0.7462, 0.326], ["Ge", 0.7474, 0.5014, 0.3245], ["Si", 0.1236, 0.1264, 0.2837], ["Si", 0.3764, 0.3736, 0.2837], ["Si", 0.1236, 0.6264, 0.2837], ["Si", 0.3764, 0.8736, 0.2837], ["Si", 0.6236, 0.1264, 0.2837], ["Si", 0.8764, 0.3736, 0.2837], ["Si", 0.6236, 0.6264, 0.2837], ["Si", 0.8764, 0.8736, 0.2837], ["Si", 0.9986, 0.0014, 0.2441], ["Si", 0.2514, 0.2486, 0.2441], ["Si", 0.9986, 0.5014, 0.2441], ["Si", 0.2514, 0.7486, 0.2441], ["Si", 0.4986, 0.0014, 0.2441], ["Si", 0.7514, 0.2486, 0.2441], ["Si", 0.4986, 0.5014, 0.2441], ["Si", 0.7514, 0.7486, 0.2441], ["Ge", 0.1236, 0.3736, 0.2036], ["Si", 0.3764, 0.1264, 0.2036], ["Ge", 0.1236, 0.8736, 0.2036], ["Si", 0.3764, 0.6264, 0.2036], ["Ge", 0.6236, 0.3736, 0.2036], ["Si", 0.8764, 0.1264, 0.2036], ["Ge", 0.6236, 0.8736, 0.2036], ["Si", 0.8764, 0.6264, 0.2036], ["Si", 0.9986, 0.2486, 0.1621], ["Ge", 0.2514, 0.0014, 0.1621], ["Si", 0.9986, 0.7486, 0.1621], ["Ge", 0.2514, 0.5014, 0.1621], ["Si", 0.4986, 0.2486, 0.1621], ["Ge", 0.7514, 0.0014, 0.1621], ["Si", 0.4986, 0.7486, 0.1621], ["Ge", 0.7514, 0.5014, 0.1621], ["Si", 0.1236, 0.1264, 0.1216], ["Si", 0.3764, 0.3736, 0.1216], ["Si", 0.1236, 0.6264, 0.1216], ["Si", 0.3764, 0.8736, 0.1216], ["Si", 0.6236, 0.1264, 0.1216], ["Si", 0.8764, 0.3736, 0.1216], ["Si", 0.6236, 0.6264, 0.1216], ["Si", 0.8764, 0.8736, 0.1216], ["Si", 0.9948, 0.0023, 0.081], ["Si", 0.2462, 0.2541, 0.0819], ["Si", 0.0011, 0.4991, 0.0828], ["Si", 0.2498, 0.7534, 0.0808], ["Si", 0.4996, 0.9953, 0.0824], ["Si", 0.7531, 0.25, 0.081], ["Si", 0.4928, 0.5044, 0.0819], ["Si", 0.7508, 0.7479, 0.0815], ["Ge", 0.0964, 0.3532, 0.0402], ["Si", 0.3712, 0.1199, 0.045], ["Ge", 0.1106, 0.8681, 0.0396], ["Si", 0.3747, 0.6322, 0.039], ["Ge", 0.6086, 0.3653, 0.0433], ["Si", 0.883, 0.1336, 0.0381], ["Ge", 0.6162, 0.8625, 0.0402], ["Si", 0.8742, 0.6188, 0.0421], ["Si", 0.0094, 0.1788, 0.9819], ["Ge", 0.2281, 0.0177, 0.0035], ["Si", 0.0075, 0.7188, 0.9995], ["Ge", 0.2145, 0.5133, 0.0095], ["Si", 0.5079, 0.2156, 0.0039], ["Ge", 0.7264, 0.0174, 0.0058], ["Si", 0.5271, 0.7169, 0.9963], ["Ge", 0.7285, 0.4999, 0.0045], ["O", 0.3206, 0.819, 0.826], ["O", 0.1855, 0.9536, 0.8777], ["O", 0.8961, 0.5327, 0.6502], ["O", 0.6355, 0.8696, 0.8933], ["O", 0.3481, 0.1878, 0.5011], ["O", 0.0564, 0.2064, 0.4973], ["O", 0.7272, 0.8833, 0.7468], ["Si", 0.1306, 0.5684, 0.4695], ["O", 0.6286, 0.0012, 0.8047], ["O", 0.9438, 0.5163, 0.9217], ["O", 0.008, 0.5591, 0.4436], ["Ta", 0.6462, 0.1651, 0.7947], ["Si", 0.431, 0.0653, 0.4929], ["O", 0.0208, 0.185, 0.795], ["O", 0.384, 0.9643, 0.524], ["O", 0.8123, 0.2041, 0.4453], ["Si", 0.0557, 0.0527, 0.7765], ["O", 0.1652, 0.7243, 0.7001], ["O", 0.6253, 0.6123, 0.986], ["Ta", 0.2804, 0.0286, 0.7133], ["O", 0.565, 0.5547, 0.8233], ["Ta", 0.3226, 0.5027, 0.6409], ["Ta", 0.0761, 0.474, 0.5615], ["O", 0.3125, 0.6957, 0.6441], ["O", 0.1413, 0.5391, 0.8812], ["O", 0.5063, 0.6827, 0.6949], ["Ta", 0.9226, 0.6752, 0.6845], ["O", 0.4872, 0.547, 0.452], ["Si", 0.7736, 0.189, 0.7041], ["O", 0.9343, 0.8317, 0.7112], ["O", 0.1408, 0.0026, 0.5256], ["O", 0.7534, 0.2753, 0.5178], ["O", 0.6965, 0.5955, 0.6178], ["O", 0.1995, 0.2099, 0.4359], ["O", 0.5415, 0.2347, 0.6085], ["O", 0.6962, 0.48, 0.709], ["Ta", 0.6209, 0.5372, 0.8747], ["O", 0.1087, 0.6165, 0.9831], ["Si", 0.6857, 0.2451, 0.6189], ["Ta", 0.8644, 0.2053, 0.5502], ["Si", 0.8276, 0.4397, 0.7308], ["O", 0.2024, 0.4397, 0.4655], ["O", 0.9089, 0.5326, 0.5744], ["O", 0.4949, 0.7686, 0.9523], ["O", 0.2748, 0.3312, 0.8873], ["Si", 0.0338, 0.0579, 0.4985], ["O", 0.1897, 0.3663, 0.5383], ["Ta", 0.2062, 0.4312, 0.8436], ["Ta", 0.1715, 0.8009, 0.6448], ["O", 0.7775, 0.2175, 0.8213], ["Si", 0.2518, 0.9494, 0.8352], ["O", 0.7513, 0.4189, 0.9592], ["O", 0.1531, 0.1577, 0.9904], ["O", 0.4855, 0.6953, 0.8753], ["O", 0.3786, 0.3512, 0.4191], ["O", 0.6956, 0.2059, 0.6646], ["Ta", 0.3831, 0.1704, 0.6215], ["O", 0.7627, 0.972, 0.9567], ["Si", 0.8483, 0.0539, 0.9283], ["O", 0.3626, 0.1259, 0.6747], ["O", 0.5523, 0.7791, 0.7921], ["O", 0.023, 0.004, 0.455], ["O", 0.2991, 0.5189, 0.6943], ["O", 0.4983, 0.4687, 0.909], ["O", 0.2129, 0.675, 0.4507], ["Ta", 0.6586, 0.2151, 0.4692], ["O", 0.0118, 0.7442, 0.6397], ["Ta", 0.0475, 0.6528, 0.9158], ["O", 0.9815, 0.3146, 0.5672], ["O", 0.3233, 0.5424, 0.8291], ["O", 0.8007, 0.1898, 0.9179], ["Ta", 0.7963, 0.8157, 0.8757], ["O", 0.3149, 0.3349, 0.632], ["Si", 0.8161, 0.5102, 0.6105], ["O", 0.1227, 0.067, 0.7338], ["O", 0.7673, 0.1506, 0.5925], ["Ta", 0.5326, 0.7087, 0.46], ["Ta", 0.2089, 0.282, 0.4877], ["Si", 0.3566, 0.18, 0.8013], ["O", 0.4182, 0.0155, 0.4484], ["O", 0.9236, 0.5518, 0.7249], ["O", 0.6767, 0.1856, 0.7411], ["O", 0.2664, 0.2899, 0.8104], ["O", 0.8611, 0.3069, 0.7105], ["O", 0.8612, 0.9697, 0.8886], ["Ta", 0.3723, 0.3764, 0.9295], ["Ta", 0.6277, 0.5896, 0.6707], ["O", 0.2837, 0.4726, 0.9613], ["O", 0.9085, 0.0578, 0.5251], ["O", 0.8396, 0.0575, 0.7036], ["O", 0.5208, 0.7401, 0.5098], ["O", 0.4395, 0.2588, 0.9623], ["O", 0.9818, 0.3015, 0.9564], ["Si", 0.2537, 0.8896, 0.9153], ["O", 0.5791, 0.3528, 0.4558], ["O", 0.6033, 0.1259, 0.4234], ["O", 0.7569, 0.7067, 0.6817], ["O", 0.5702, 0.1039, 0.5025], ["O", 0.8688, 0.8746, 0.4178], ["O", 0.9544, 0.3229, 0.8681], ["O", 0.4925, 0.508, 0.6416], ["O", 0.9583, 0.7557, 0.9559], ["O", 0.4057, 0.7888, 0.431], ["O", 0.8275, 0.4114, 0.7779], ["Ta", 0.2709, 0.9887, 0.5649], ["O", 0.0939, 0.5793, 0.5167], ["O", 0.8891, 0.3857, 0.4101], ["O", 0.6127, 0.1247, 0.9898], ["O", 0.1959, 0.7547, 0.9189], ["O", 0.3945, 0.8985, 0.8993], ["O", 0.2442, 0.1487, 0.5859], ["O", 0.3511, 0.121, 0.7566], ["O", 0.3584, 0.6558, 0.7641], ["Si", 0.5072, 0.8095, 0.9065], ["O", 0.1448, 0.9697, 0.8026], ["Ta", 0.859, 0.3597, 0.9206], ["Ta", 0.3337, 0.6934, 0.7121], ["Si", 0.6686, 0.8647, 0.7901], ["O", 0.7312, 0.4122, 0.8773], ["O", 0.0675, 0.4318, 0.8089], ["O", 0.349, 0.8756, 0.7208], ["Si", 0.8575, 0.9375, 0.7318], ["O", 0.7717, 0.8175, 0.8212], ["O", 0.3444, 0.0639, 0.8306], ["O", 0.1768, 0.5249, 0.6029], ["O", 0.4969, 0.2338, 0.808], ["O", 0.9262, 0.985, 0.7712], ["O", 0.408, 0.0092, 0.6028], ["O", 0.7282, 0.6579, 0.8912], ["O", 0.201, 0.8558, 0.5912], ["O", 0.6993, 0.7245, 0.4435], ["O", 0.1897, 0.9538, 0.6674], ["Ta", 0.4272, 0.6821, 0.8176], ["O", 0.9779, 0.0671, 0.9509], ["Ta", 0.9349, 0.3206, 0.8148], ["O", 0.9547, 0.7358, 0.8781], ["O", 0.7529, 0.3733, 0.61], ["O", 0.2576, 0.9642, 0.9554]]}, "definitions": "The barrier for holes is the channel's valence edge less the insulator's, and that for electrons is the insulator's conduction edge less the channel's. By our own rule, the glass's valence edge passes over one filled level for every 20 anions, which in oxides usually puts it 0.2 to 0.7 eV under the highest, and with nitrogen can put it further. Its conduction edge passes over up to as many empty levels that are spread over fewer than ten atoms.", "run_times": ["r²SCAN and HSE06 on the channel's crystal in our DFT code (8 atoms): 120 s on 16 vCPUs (Intel Xeon).", "melt, quench and vibrations of the glass with PET-MAD, 6 runs (99 atoms): 1,942 to 2,043 s each on 4 vCPUs (AMD EPYC).", "r²SCAN relaxation of the glass in our DFT code, 6 runs (99 atoms): 217 to 488 s each on 16 vCPUs (AMD EPYC, Intel Xeon).", "levels of the glass in our DFT code, once with HSE06 and twice with dielectric-dependent PBE0, 6 runs (99 atoms): 219 to 528 s each on 16 vCPUs (AMD EPYC, Intel Xeon).", "melt and quench of the insulator on the channel with PET-MAD, 10 runs (226 atoms): 514 to 2,486 s each on 16 vCPUs (AMD EPYC, Intel Xeon).", "r²SCAN relaxation of the stack in our DFT code, 10 runs (226 atoms): 170 to 491 s each on 16 vCPUs (AMD EPYC, Intel Xeon)."]}